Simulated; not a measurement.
{"formula": "Rh3IrZn", "space_group": "C2/m", "property": "relaxed structure and formation energy", "method": {"name": "r²SCAN", "program": "dft", "known_error": "On alloys and other crystals with few anions or none in our tests, it missed measured formation enthalpies by 0.05 eV per atom and volumes by 1.5% on average. Its competing phases and elements may have used any of our builds. Put on one zero, their energies agreed within 0.13 meV per atom in nine of ten, but about one magnetic run in fifty ended in another state."}, "notes": ["A learned potential took the relaxation's first steps, and DFT finished it. No distortion of lower symmetry was looked for, except any that an order of spins or orbitals brings, so the crystal may be unstable against one.", "The values with spin–orbit coupling rest on a further run, with no atom moved and the spins started along c. All the others leave it out.", "The hull is built from a list of measured and predicted phases of these elements, in the same method. Most of those were relaxed by a learned potential and then loosely by DFT, which in a few left the potential's cell as it was.", "In our tests the cohesive energies of 22 transition metals missed by 0.4 eV per atom on average, and a compound carries its elements' errors in proportion.", "The states at the Fermi level are averaged over about 0.1 eV.", "A label such as Rh1 counts that element's sites, in the structure's order.", "The formation energy is relative to fcc Rh, fcc Ir and hcp Zn.", "Our list of phases has no other structure of this formula, so none was compared."], "caution": "Some of these results are doubtful; see the notes after them.", "structure": {"cell": {"a": 16.369, "b": 2.716, "c": 6.417, "beta": 104.74}, "sites": [["Rh", "4i", 0.0153, 0, 0.2162], ["Rh", "4i", 0.1837, 0, 0.3855], ["Rh", "4i", 0.2147, 0, 0.8182], ["Ir", "4i", 0.4164, 0, 0.4237], ["Zn", "4i", 0.3834, 0, 0.9789]], "relaxed_in": "r²SCAN", "before_relaxation": {"source": "a calculated one from the Alexandria database", "space_group": "C2/m", "cell": {"a": 16.512, "b": 2.746, "c": 6.489, "beta": 104.67}, "sites": [["Rh", "4i", 0.0146, 0, 0.2158], ["Rh", "4i", 0.1836, 0, 0.385], ["Rh", "4i", 0.2141, 0, 0.8173], ["Ir", "4i", 0.4168, 0, 0.4251], ["Zn", "4i", 0.3831, 0, 0.9782]]}}, "values": {"formation_energy_eV_per_atom": -0.109, "energy_above_hull_meV_per_atom": 80, "cohesive_energy_eV_per_atom": 5.09, "band_gap_eV": 0.0, "states_at_fermi_level_per_eV_per_atom": 0.98, "unenhanced_sommerfeld_coefficient_mJ_per_K2_per_mol_of_atoms": 2.31, "density_g_per_cm3": 13.64, "volume_Å3_per_atom": 13.79, "magnetic_order": "ferromagnetic", "kind_of_order_is_decided_in_this_method": false, "net_moment_μB_per_formula_unit": 0.12, "formation_energy_with_spin_orbit_eV_per_atom": -0.115, "band_gap_with_spin_orbit_eV": 0.0, "states_at_fermi_level_with_spin_orbit_per_eV_per_atom": 1.0, "dimensions_of_bonding": 3, "is_polar": false, "nearest_neighbours_Å": {"Rh–Ir": 2.66, "Rh–Zn": 2.67}, "neighbours": {"Rh1": "4 Ir (2 at 2.67 and 2 at 2.71 Å), 4 Zn (2 at 2.67 and 2 at 2.69 Å) and 4 Rh (2 at 2.69 and 2 at 2.72 Å) [anticuboctahedron]", "Rh2": "2 Ir at 2.66 Å, 8 Rh (2 at 2.66, 2 at 2.69 and 4 at 2.72 Å) and 2 Zn at 2.69 Å [anticuboctahedron]", "Rh3": "2 Ir at 2.68 Å, 3 Zn (2 at 2.68 and 1 at 2.69 Å) and 7 Rh (3 at 2.69 and 4 at 2.72 Å) [anticuboctahedron]", "Ir": "8 Rh at 2.66 to 2.71 Å, 3 Ir (1 at 2.66 and 2 at 2.72 Å) and 1 Zn at 2.77 Å [anticuboctahedron]", "Zn": "9 Rh (2 at 2.67, 2 at 2.68 and 5 at 2.69 Å), 2 Zn at 2.72 Å and 1 Ir at 2.77 Å [anticuboctahedron]"}, "lowest_mixture_of_other_formulas": [{"formula": "Rh2Ir", "space_group": "Immm", "share_of_atoms": 0.6, "formation_energy_eV_per_atom": -0.025, "structure_is_from": "Alexandria"}, {"formula": "RhZn", "space_group": "Pm-3m", "share_of_atoms": 0.4, "formation_energy_eV_per_atom": -0.436, "structure_is_from": "the Materials Project"}], "energy_above_that_mixture_meV_per_atom": 80}, "notes_on_the_results": {"notes": ["The magnetic order is undecided, since the lowest states are too close to rank with confidence. DFT often gives a metal weak moments that the real one lacks, so this one's may not be real."]}, "run_times": {"relaxation_and_ground_state": ["The learned potential PET-MAD, first guess at the structure, which DFT may not use (10 atoms): 10 s on 4 vCPUs (AMD EPYC).", "r²SCAN single point, 2 runs (10 atoms): 11 s (320 k-points, light settings) and 29 s (80 k-points, spin-polarised) on 4 vCPUs.", "r²SCAN single point, 9 runs (10 atoms): from 13 s to 56 s (both of those: 320 k-points, spin-polarised, light settings) on 16 vCPUs (Intel Xeon), summing to 3.9 min.", "r²SCAN relaxation (10 atoms, 320 k-points, spin-polarised, 5 steps): 48 s on 16 vCPUs (Intel Xeon).", "r²SCAN single point with band energies (10 atoms, 720 k-points, bands at 477 k-points, spin-polarised): 61 s on 16 vCPUs (Intel Xeon).", "r²SCAN single point with density of states (10 atoms, 225 k-points, 1,800-point k-mesh for the density of states, spin-polarised): 35 s on 16 vCPUs (Intel Xeon).", "r²SCAN+SOC single point with density of states (10 atoms, 225 k-points, 1,800-point k-mesh for the density of states): 2.8 min on 16 vCPUs (Intel Xeon).", "Together these used 2.5 vCPU-hours."]}}